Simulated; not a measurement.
{"formula": "SrMgPt2Al", "space_group": "I-4m2", "property": "plasma frequency and Fermi velocity", "method": {"name": "r²SCAN", "program": "The DFT code and BoltzTraP2 26.3.1", "known_error": "In our tests on 28 metals, its plasma frequencies missed the measured ones by 13% in the median and were mostly too high, most of all in the magnets Fe and FeSn, at 1.7 and 2.6 times the measured."}, "notes": ["BoltzTraP2 interpolated the bands from 187 irreducible k-points. The sums over the Fermi surface are at 300 K, without spin–orbit coupling. The plasma frequency is Drude's, unscreened. All electrons are taken to have one mean free path λ, which isn't calculated. Correlations that make electrons heavier are left out."], "structure": {"cell": {"a": 4.225, "c": 11.505}, "sites": [["Sr", "2a", 0, 0, 0], ["Mg", "2c", 0, 0.5, 0.25], ["Pt", "4e", 0, 0, 0.3809], ["Al", "2d", 0, 0.5, 0.75]], "relaxed_in": "r²SCAN", "starting_structure": "a calculated one from the Open Quantum Materials Database"}, "values": {"plasma_frequency_eV": 5.24, "rms_fermi_velocity_1e5_m_per_s": 7.47, "resistivity_times_mean_free_path_1e-16_ohm_m2": 14.3, "lowest_plasma_frequency_eV": 5.09, "highest_plasma_frequency_eV": 5.53, "resistivity_times_mean_free_path_along_best_axis_1e-16_ohm_m2": 14.2, "resistivity_times_mean_free_path_along_worst_axis_1e-16_ohm_m2": 14.5}, "ground_state": {"method": "r²SCAN", "program": "dft", "energy_above_hull_meV_per_atom": 5, "magnetic_order": "none"}, "notes_on_the_results": {"notes": ["The plasma frequency is 5.09 eV in the ab plane and 5.53 along c, with a root mean square of 5.24. On their own k-mesh, these sums have 0.39 states per eV and atom at the Fermi level.", "The resistivity times λ is 14.2 × 10⁻¹⁶ Ω m² in the ab plane and 14.5 along c, with a harmonic mean of 14.3."]}, "run_times": {"this_property": ["r²SCAN single point with band energies, 3 runs (5 atoms, 512 k-points): from 18 s (bands at 87 k-points) to 34 s (bands at 320 k-points) on 4 vCPUs (AMD EPYC), summing to 76 s.", "BoltzTraP2, band interpolation and Boltzmann transport, 2 runs (5 atoms, 4 bands): 9 s (87 irreducible k-points) and 12 s (187 irreducible k-points) on 4 vCPUs (AMD EPYC).", "Together these used 6.5 vCPU-minutes."]}}